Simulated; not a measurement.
{"material": "amorphous B₀.₆Si₀.₄O₁.₇ on GaN", "family": "amorphous insulators on GaN and silicon carbide", "design": {"channel": "GaN", "host": "B", "guest": "Si", "share": 0.4, "nitrogen": 0}, "what": "one cell of amorphous B₀.₆Si₀.₄O₁.₇", "formula": "B28O80Si19", "method": "Quenched from the melt with the learned potential PET-MAD, which also gave the vibrations, and relaxed with its cell in r²SCAN (our DFT code). The gap with vibrations is from one snapshot, so its difference from the gap at rest is noisy. A gap is at Γ. It passes over one filled level for every 20 anions, and up to as many empty ones that are spread over fewer than ten atoms. The optical permittivity is from r²SCAN in VASP.", "check_against_measurements": {"summary": "Barriers for holes were compared with 18 photoemission values from three groups, mostly of simple oxides on GaN. A change of insulator within one group's values was 0.63 eV off, against 1.03 eV for predicting no change, but among the metal oxides alone it was hardly better than predicting no change. Barriers for electrons failed the same check (1.6 eV off, no better than no change), and oxynitrides, the interface's own dipole and the other properties are unchecked.", "properties": {"barrier for holes": {"bar": "missed, with an error in a change of 0.63 eV, where 0.5 was allowed and predicting no change gives 1.03", "least_change_taken_as_resolved": "0.65 eV"}}, "failed": {"barrier for electrons": "an error in a change of 1.63 eV, against a bar of 0.50 and 1.60 for predicting no change"}}, "known_limit": "Against 12 measured cases on GaN and SiC, ten of this method's conduction edges were within about 0.8 eV, as often high as low. MgO's was about 3 eV too low, and that of an oxide of Al and Ti 1.5 eV too high. So a change in the barrier for electrons between insulators was no better than predicting none.", "caveats": ["By our own rule, a cell is partly crystallised if its cations' strongest Bragg peak is over half a perfect crystal's. Glassy ones have 0.15 to 0.4 of it, and some lie between.", "The hybrid's gaps of these glasses can miss those of real films by about 2 eV either way. Silica's is 9.9 eV against a measured 8.9 (Afanas'ev and Stesmans, 2000), and MgO's barriers on GaN are 2.3 eV for holes and 0.1 for electrons, against a measured 1.2 and 2.8 (Supardan and colleagues, 2019)."], "quench_ps": 13.8, "partly_crystallised": false, "density_g_cm3": 1.855, "optical_permittivity_zz": 2.034, "gap_ev": {"r2scan": 6.569, "hse06": 7.641, "dielectric_dependent_pbe0": 10.875, "dielectric_dependent_pbe0_with_vibrations": 10.458}, "cations": {"B": {"anions_around": 2.964, "median_bond_angstrom": 1.364}, "Si": {"anions_around": 4.0, "median_bond_angstrom": 1.621}}, "largest_force_left_ev_angstrom": 0.054, "structure_from_learned_potential": {"lattice_angstrom": [[12.255, 0.0, 0.0], [0.0, 12.255, 0.0], [0.0, 0.0, 12.255]], "sites_fractional": [["B", 0.4816, 0.1128, 0.3387], ["O", 0.667, 0.8498, 0.0692], ["Si", 0.5214, 0.3611, 0.6373], ["O", 0.012, 0.5047, 0.6399], ["O", 0.3793, 0.1546, 0.3569], ["O", 0.564, 0.7501, 0.9034], ["B", 0.2433, 0.4416, 0.6335], ["O", 0.287, 0.6664, 0.4448], ["O", 0.2565, 0.5001, 0.5366], ["O", 0.0386, 0.5378, 0.2424], ["Si", 0.9986, 0.4232, 0.536], ["Si", 0.2867, 0.7797, 0.0086], ["O", 0.9424, 0.867, 0.2711], ["O", 0.6081, 0.9473, 0.9061], ["B", 0.6049, 0.8041, 0.1498], ["Si", 0.9327, 0.089, 0.0512], ["B", 0.9522, 0.3762, 0.8935], ["O", 0.4775, 0.8708, 0.7682], ["O", 0.7418, 0.7004, 0.4033], ["O", 0.0204, 0.5013, 0.4302], ["Si", 0.7432, 0.4151, 0.2488], ["Si", 0.9663, 0.6241, 0.1758], ["O", 0.5081, 0.0152, 0.3857], ["B", 0.3737, 0.6304, 0.382], ["O", 0.1692, 0.0316, 0.2256], ["O", 0.3055, 0.746, 0.1343], ["O", 0.6492, 0.7287, 0.2157], ["O", 0.3747, 0.0789, 0.5796], ["O", 0.8385, 0.1662, 0.9917], ["O", 0.5416, 0.961, 0.5706], ["O", 0.1715, 0.2406, 0.1954], ["B", 0.421, 0.4395, 0.453], ["O", 0.5067, 0.3293, 0.9306], ["O", 0.5287, 0.4164, 0.7547], ["O", 0.7139, 0.0313, 0.0441], ["Si", 0.1666, 0.9732, 0.7725], ["O", 0.4148, 0.5278, 0.3857], ["O", 0.7469, 0.2458, 0.4585], ["O", 0.4454, 0.0757, 0.9372], ["O", 0.9298, 0.9766, 0.9809], ["O", 0.4686, 0.4491, 0.5539], ["B", 0.5145, 0.4189, 0.8626], ["Si", 0.7505, 0.8157, 0.465], ["O", 0.523, 0.2548, 0.1081], ["O", 0.6508, 0.8936, 0.4236], ["Si", 0.3904, 0.7954, 0.2232], ["B", 0.5163, 0.3433, 0.0418], ["B", 0.737, 0.1208, 0.979], ["O", 0.5383, 0.0841, 0.7411], ["B", 0.4819, 0.7049, 0.9579], ["B", 0.6579, 0.7842, 0.6555], ["Si", 0.1028, 0.7605, 0.8567], ["O", 0.5977, 0.1506, 0.5379], ["O", 0.2562, 0.0422, 0.8416], ["O", 0.4537, 0.2501, 0.6473], ["O", 0.3356, 0.9023, 0.2763], ["O", 0.1852, 0.0012, 0.6453], ["O", 0.1313, 0.8408, 0.3023], ["B", 0.1901, 0.2958, 0.535], ["O", 0.1683, 0.7381, 0.9691], ["O", 0.813, 0.4312, 0.1373], ["B", 0.0377, 0.8157, 0.2471], ["B", 0.2342, 0.6106, 0.5246], ["O", 0.0221, 0.3418, 0.8317], ["O", 0.251, 0.3321, 0.6229], ["O", 0.8605, 0.8846, 0.4434], ["B", 0.0885, 0.2707, 0.264], ["B", 0.817, 0.3326, 0.4459], ["O", 0.2717, 0.114, 0.05], ["B", 0.5131, 0.5348, 0.0189], ["B", 0.3396, 0.2454, 0.4082], ["O", 0.512, 0.5202, 0.9079], ["O", 0.6431, 0.3327, 0.593], ["O", 0.5, 0.8394, 0.1627], ["O", 0.8753, 0.4116, 0.9589], ["Si", 0.216, 0.9421, 0.3132], ["O", 0.3756, 0.7211, 0.9315], ["Si", 0.4744, 0.861, 0.636], ["O", 0.5063, 0.64, 0.0501], ["B", 0.5715, 0.8297, 0.8239], ["B", 0.6631, 0.2416, 0.5313], ["O", 0.2365, 0.2384, 0.4519], ["Si", 0.1102, 0.5783, 0.6901], ["Si", 0.3209, 0.0345, 0.9565], ["O", 0.9404, 0.0393, 0.3629], ["O", 0.1805, 0.8416, 0.7856], ["B", 0.9147, 0.9309, 0.359], ["O", 0.8513, 0.6498, 0.2314], ["B", 0.9502, 0.106, 0.2742], ["B", 0.5696, 0.9596, 0.458], ["O", 0.0012, 0.2044, 0.2865], ["B", 0.6619, 0.9402, 0.0081], ["O", 0.6849, 0.5286, 0.282], ["B", 0.5747, 0.249, 0.2073], ["O", 0.0466, 0.0016, 0.825], ["O", 0.5556, 0.7586, 0.6085], ["O", 0.4011, 0.3381, 0.4094], ["O", 0.0724, 0.6499, 0.7926], ["B", 0.8761, 0.4709, 0.0551], ["O", 0.5564, 0.1627, 0.2743], ["O", 0.9004, 0.0756, 0.1788], ["Si", 0.493, 0.1251, 0.6221], ["O", 0.6658, 0.8173, 0.7598], ["O", 0.3061, 0.9108, 0.0002], ["O", 0.2097, 0.4954, 0.7246], ["O", 0.2286, 0.9804, 0.4395], ["Si", 0.1688, 0.1253, 0.1308], ["O", 0.0948, 0.3701, 0.3102], ["O", 0.9908, 0.8247, 0.885], ["O", 0.9388, 0.5626, 0.06], ["B", 0.0481, 0.4685, 0.3275], ["O", 0.6587, 0.1522, 0.9053], ["O", 0.8274, 0.3807, 0.3451], ["B", 0.988, 0.9357, 0.8956], ["O", 0.749, 0.7878, 0.5933], ["O", 0.8779, 0.37, 0.5311], ["O", 0.5193, 0.4466, 0.0868], ["O", 0.4194, 0.7018, 0.3105], ["Si", 0.2849, 0.9832, 0.5592], ["O", 0.0592, 0.1279, 0.0544], ["O", 0.6536, 0.3217, 0.2344], ["Si", 0.731, 0.6524, 0.2819], ["Si", 0.5576, 0.0713, 0.8688], ["O", 0.1607, 0.6577, 0.5937], ["O", 0.0816, 0.3203, 0.5336], ["O", 0.3517, 0.8688, 0.588], ["O", 0.0363, 0.7353, 0.169]]}, "structure_after_r2scan": {"lattice_angstrom": [[12.169, -0.551, -0.641], [-0.551, 12.627, 0.008], [-0.641, 0.008, 12.386]], "sites_fractional": [["B", 0.4799, 0.1359, 0.3533], ["O", 0.6492, 0.8293, 0.0607], ["Si", 0.5543, 0.3709, 0.646], ["O", 0.0298, 0.4932, 0.6246], ["O", 0.4137, 0.1768, 0.4215], ["O", 0.5406, 0.7153, 0.8736], ["B", 0.2616, 0.4604, 0.6539], ["O", 0.2926, 0.6645, 0.4471], ["O", 0.2782, 0.5124, 0.5573], ["O", 0.0116, 0.5091, 0.2318], ["Si", 0.0171, 0.4066, 0.527], ["Si", 0.2913, 0.8072, 0.0133], ["O", 0.9622, 0.8301, 0.3189], ["O", 0.6016, 0.944, 0.9142], ["B", 0.6079, 0.7837, 0.149], ["Si", 0.9614, 0.0584, 0.0439], ["B", 0.8094, 0.4827, 0.875], ["O", 0.4884, 0.839, 0.7317], ["O", 0.7179, 0.7295, 0.3852], ["O", 0.0384, 0.4725, 0.4174], ["Si", 0.7007, 0.4175, 0.2671], ["Si", 0.9412, 0.6087, 0.1995], ["O", 0.542, 0.0546, 0.3814], ["B", 0.3807, 0.6362, 0.3947], ["O", 0.219, 0.0394, 0.2188], ["O", 0.3141, 0.7665, 0.1356], ["O", 0.6516, 0.6922, 0.1843], ["O", 0.3864, 0.0745, 0.6042], ["O", 0.8653, 0.1396, 0.0133], ["O", 0.5381, 0.9557, 0.5487], ["O", 0.1923, 0.2395, 0.196], ["B", 0.4377, 0.4576, 0.4739], ["O", 0.5339, 0.3321, 0.9222], ["O", 0.595, 0.4162, 0.7651], ["O", 0.7358, 0.0025, 0.0579], ["Si", 0.1747, 0.9734, 0.7604], ["O", 0.4314, 0.5467, 0.4136], ["O", 0.7341, 0.2349, 0.463], ["O", 0.4566, 0.0723, 0.9529], ["O", 0.9453, 0.9662, 0.9519], ["O", 0.4944, 0.4614, 0.5757], ["B", 0.5399, 0.4174, 0.8544], ["Si", 0.7439, 0.8351, 0.4578], ["O", 0.5109, 0.2664, 0.0941], ["O", 0.6582, 0.921, 0.4173], ["Si", 0.4048, 0.7999, 0.2369], ["B", 0.5092, 0.3492, 0.0259], ["B", 0.7573, 0.0976, 0.0044], ["O", 0.5422, 0.0895, 0.7645], ["B", 0.4599, 0.7108, 0.9404], ["B", 0.6377, 0.7565, 0.6192], ["Si", 0.1108, 0.7624, 0.8423], ["O", 0.6089, 0.1517, 0.5787], ["O", 0.2653, 0.0495, 0.837], ["O", 0.473, 0.2633, 0.6585], ["O", 0.3628, 0.902, 0.2954], ["O", 0.1897, 0.9947, 0.6334], ["O", 0.1491, 0.8516, 0.279], ["B", 0.2136, 0.3038, 0.5617], ["O", 0.1797, 0.7415, 0.9583], ["O", 0.7421, 0.4377, 0.147], ["B", 0.0459, 0.8013, 0.2638], ["B", 0.2472, 0.613, 0.5302], ["O", 0.8584, 0.4995, 0.7956], ["O", 0.2718, 0.3543, 0.6521], ["O", 0.8658, 0.8939, 0.4534], ["B", 0.1016, 0.2552, 0.2496], ["B", 0.8097, 0.3182, 0.4418], ["O", 0.2932, 0.1368, 0.0438], ["B", 0.4736, 0.5267, 0.9824], ["B", 0.36, 0.262, 0.4477], ["O", 0.492, 0.5069, 0.8775], ["O", 0.658, 0.3395, 0.5851], ["O", 0.5246, 0.829, 0.193], ["O", 0.757, 0.4601, 0.9615], ["Si", 0.2437, 0.9476, 0.3072], ["O", 0.3936, 0.7903, 0.9438], ["Si", 0.4714, 0.8538, 0.6003], ["O", 0.4476, 0.625, 0.009], ["B", 0.5554, 0.7654, 0.7795], ["B", 0.6676, 0.2404, 0.5441], ["O", 0.263, 0.2427, 0.4939], ["Si", 0.1209, 0.5814, 0.683], ["Si", 0.3259, 0.0486, 0.9603], ["O", 0.974, 0.0176, 0.358], ["O", 0.1895, 0.8478, 0.7799], ["B", 0.9356, 0.9145, 0.3756], ["O", 0.8473, 0.6284, 0.2771], ["B", 0.9853, 0.0685, 0.2621], ["B", 0.579, 0.9788, 0.4508], ["O", 0.0225, 0.1741, 0.2654], ["B", 0.6601, 0.9247, 0.0116], ["O", 0.6648, 0.5273, 0.3138], ["B", 0.5278, 0.258, 0.2035], ["O", 0.0542, 0.9929, 0.8012], ["O", 0.5338, 0.7545, 0.557], ["O", 0.401, 0.3622, 0.4254], ["O", 0.0796, 0.6545, 0.7728], ["B", 0.7927, 0.4915, 0.0678], ["O", 0.4782, 0.1717, 0.249], ["O", 0.953, 0.0139, 0.1671], ["Si", 0.5013, 0.1403, 0.6493], ["O", 0.6405, 0.7342, 0.7267], ["O", 0.2849, 0.9349, 0.0121], ["O", 0.2232, 0.514, 0.7356], ["O", 0.2449, 0.9938, 0.4298], ["Si", 0.2001, 0.1307, 0.1277], ["O", 0.091, 0.3532, 0.2883], ["O", 0.0008, 0.819, 0.8641], ["O", 0.874, 0.5723, 0.0822], ["B", 0.0455, 0.443, 0.3126], ["O", 0.6739, 0.1411, 0.9427], ["O", 0.801, 0.373, 0.346], ["B", 0.9994, 0.9272, 0.8715], ["O", 0.7329, 0.7937, 0.5802], ["O", 0.8963, 0.3431, 0.5177], ["O", 0.4831, 0.4477, 0.0582], ["O", 0.4178, 0.702, 0.3175], ["Si", 0.29, 0.9852, 0.5573], ["O", 0.0856, 0.1136, 0.0474], ["O", 0.5967, 0.3302, 0.2653], ["Si", 0.7194, 0.6457, 0.2901], ["Si", 0.5653, 0.0647, 0.8908], ["O", 0.1722, 0.6558, 0.5874], ["O", 0.1036, 0.3162, 0.542], ["O", 0.342, 0.8695, 0.5699], ["O", 0.0254, 0.7147, 0.1956]]}, "run_times": ["r²SCAN and HSE06 on the channel's crystal in our DFT code (4 atoms): 11 s on 16 vCPUs (Intel Xeon).", "melt, quench and vibrations of the glass with PET-MAD, 6 runs (127 atoms): 986 to 2,256 s each on 4 vCPUs (AMD EPYC, Intel Xeon).", "r²SCAN relaxation of the glass in our DFT code, 6 runs (127 atoms): 187 to 671 s each on 16 vCPUs (AMD EPYC).", "levels of the glass in our DFT code, once with HSE06 and twice with dielectric-dependent PBE0, 6 runs (127 atoms): 265 to 367 s each on 16 vCPUs (AMD EPYC, Intel Xeon).", "melt and quench of the insulator on the channel with PET-MAD, 10 runs (312 atoms): 804 to 2,173 s each on 16 vCPUs (AMD EPYC, Intel Xeon).", "r²SCAN relaxation of the stack in our DFT code, 10 runs (402 atoms): 399 to 2,012 s each on 16 vCPUs (AMD EPYC, Intel Xeon)."]}